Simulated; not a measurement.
{"formula": "Cd2Sn2As3P", "space_group": "C2", "property": "infrared spectrum", "method": {"name": "r²SCAN+rVV10, from the harmonic vibrations at Γ and the Born charges, with the response to a field in r²SCAN", "program": "dft", "known_error": "In our tests of r²SCAN on 200 measured infrared and Raman lines of 41 crystals, half of the frequencies were within 1.6% and nine in ten within 7%, soft ones worst, but no intensity was compared with a measurement."}, "notes": ["By symmetry, the optical modes are 10A + 11B, seen in both Raman and infrared spectra.", "The lines are at their harmonic, transverse frequencies. Stability away from Γ wasn't calculated. Intensities are areas, averaged over directions and for a mole of the formula as it's written. A relative one has the largest as 100. Brackets give the direction of the field that is absorbed. Only the main shares of the kinetic energy are given. A line with no motion named may still stretch bonds.", "The remaining notes are on the crystal's structure and ground state.", "The ground state's two gaps alone don't show whether spin–orbit coupling has inverted the bands."], "caution": "Some of these results are doubtful; see the notes after them.", "values": {"infrared_active_lines": 21, "strongest_line_cm-1": null}, "structure": {"cell": {"a": 13.291, "b": 6.078, "c": 6.043, "beta": 116.79}, "sites": [["Cd", "4c", 0.1204, 0, 0.8606], ["Sn", "4c", 0.1243, 0.4886, 0.3774], ["As", "2a", 0, 0.7381, 0], ["As", "4c", 0.2502, 0.7404, 0.7494], ["P", "2b", 0, 0.2542, 0.5]], "relaxed_in": "r²SCAN+rVV10", "starting_structure": "a calculated one from the Open Quantum Materials Database"}, "ground_state": {"method": "r²SCAN+rVV10", "program": "dft", "energy_above_hull_meV_per_atom": 2, "magnetic_order": "none"}, "notes_on_the_results": {"notes": ["In r²SCAN+rVV10 the least direct gap is only 0.17 eV, which is too small for us to rely on the response to a field. The response to a field didn't converge with the k-points. The DFT code puts the error of ε∞ at 2.6. So the spectrum's numbers are only as calculated, and none but the number of lines counts as a value.", "The Born charges, as means over directions and each element's atoms, are 2.19 for Cd, 2.52 for Sn, −2.24 for As and −2.70 for P.", "The highest longitudinal wave lies at 335 cm⁻¹.", "Spin–orbit coupling may invert the bands, and these values, which leave it out, could then be far off.", "The remaining notes are on the crystal's structure and ground state.", "In r²SCAN+rVV10, a gap as narrow as this crystal's is often half the real one, or less."]}, "run_times": {"this_property": ["r²SCAN+rVV10 finite-difference Γ-point phonons with their ground state (8 atoms, 200 k-points): 10 min on 16 vCPUs (AMD EPYC).", "r²SCAN DFPT permittivity and Born charges with their ground state, 2 runs (8 atoms): 68 min (200 k-points) and 2.4 h (720 k-points) on 32 vCPUs (AMD EPYC).", "Together these used 115 vCPU-hours."]}}